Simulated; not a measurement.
{"molecule": "Ru(dmbd)(CO)2", "what": "How dicarbonyl(2,3-dimethylbutadiene)ruthenium ionises, takes up an electron and breaks into ions, in the gas", "formula": "C8H10O2Ru", "ligands": {"dmbd": "2,3-dimethylbutadiene", "CO": "carbonyl"}, "about": "Each species is calculated as one molecule in vacuum, in its lowest form found. Molecules are chosen to fill series, and some have never been made.", "series": ["The ions of Ru(CO)2L (L neutral), in the gas", "The ions of Ru(dmbd)(CO)ₙ, in the gas", "Ions by the loss of L from Ru(CO)2L (L neutral), in the gas", "Ions by the loss of dmbd from Ru(dmbd)(CO)ₙ, in the gas", "Ions by the loss of CO from Ru(CO)2L (L neutral), in the gas", "Ions by the loss of CO from Ru(dmbd)(CO)ₙ, in the gas"], "method": {"program": "PySCF 2.15.1, with density fitting. Our own code converges most of its orbitals, by direct minimisation, moves the atoms, and does some of its sums in a faster order.", "structures": "Relaxed in ωB97X-D3(BJ) and def2-TZVP (def2-SVP on C and H past 12 atoms), with core potentials beyond Kr, and with diffuse s and p functions for an anion. Differences of its forces gave the harmonic vibrations. Hirshfeld's charges and spins rest on spherical, spin-restricted Hartree–Fock atoms in their ground configurations, with fractional fillings.", "search": "A neutral's shapes, conformers and spins were searched with the learned potential OrbMol-v2, and then with DFT. Each ion was relaxed in its likely spins, first in def2-SVP, from the neutral's structure, from forms that the potential proposed and, with up to 8 atoms, from stretched and bent ones. It's the lowest form that any start reached, even if its bonds changed. Other isomers weren't searched for, and may lie lower.", "energies": "Differences of single points on those structures, with all electrons and scalar relativity (X2C), in x2c-TZVPPall with diffuse s, p and d functions (on H, x2c-TZVPall with a diffuse s). Each electronic state is the lowest found in ωB97X-D3(BJ), and the other methods start from it. Open shells are unrestricted, and so is a singlet where that was found to lower it. The main method is ωB97M-V, whose VV10 term is added after convergence, and B2GP-PLYP is a double hybrid. Each species has the spin that is lowest in ωB97M-V, unless all three other functionals put another lower. PBE0, and r²SCAN more so, tend to spread a hole or an extra electron too widely, which makes such ions too stable. An anion counts only if it holds its electron, in ωB97M-V and at its own structure, since the energy of one that doesn't depends on the basis.", "shared_terms": "Every method's value includes the same spin–orbit shift, from two-component X2C with Boettger's screening, in a split-valence basis, with 30% exact and 70% non-collinear Slater exchange, whose spin part is scaled where a transition metal's spin would otherwise change. In tests that scaling itself lowered a state by up to 0.14 eV (2% of an ionisation energy), and which states had it isn't recorded. The shift can also miss much of a degenerate level's lowering, which matters most in small radicals of heavy metals. Adiabatic values and thresholds are for 0 K, with the same unscaled zero-point energies. Vertical ones have none. An affinity is positive where the anion lies below the neutral.", "neutrals_whose_search_was_refined_in_PBE0-D3(BJ)_in_dft": ["Ru(dmbd)(CO)2", "Ru(CO)2", "dmbd", "CO"]}, "checks_against_measurements": ["On 24 measured vertical ionisation energies of transition metals' compounds (d⁰ and d¹⁰ halides and oxides, metallocenes and two carbonyls), ωB97M-V is off by a mean of 0.22 eV (2.3%), which passes the limit of 5% that was set beforehand, as do its trends. It had no case like this one, so this counts as unchecked.", "On 23 measured adiabatic ionisation energies of transition metals' compounds (small oxides, carbonyls, Cp compounds and three monofluorides), ωB97M-V is off by a mean of 0.22 eV (2.9%), which passes the limit of 5% that was set beforehand, as do its trends. It had no case like this one, so this counts as unchecked.", "On 36 measured adiabatic electron affinities of transition metals' compounds (mostly oxides and carbonyls, with only two halides), ωB97M-V is off by a mean of 0.20 eV (9.8%), which passes the limit of 12% that was set beforehand, as do its trends. It had no case like this one, so this counts as unchecked.", "On 14 measured vertical detachment energies (two thirds of them of metal halides' closed-shell anions), ωB97M-V is off by a mean of 0.13 eV (2.7%), but that is too few to judge. It gave no value for 1 more. Its mean signed error is -2.0%, and its largest is 0.22 eV. Its differences between related molecules are 17% off, and 5 of the 5 that are clearly not zero have the right sign. The other methods' mean errors are PBE0-D3(BJ) 11.1% on 14, r²SCAN-D4 15.0% on 14, B2GP-PLYP-D3(BJ) 5.4% on 14, CCSD(T) 1.2% on 14.", "On 16 measured thresholds of dissociative ionisation (of halomethanes, three hydrides and three carbonyls), ωB97M-V is off by a mean of 0.25 eV (2.1%), which passes the limit of 3% that was set beforehand, as do its trends. It had no case like this one, so this counts as unchecked.", "Vertical affinities and the other thresholds have no check of their own."], "check_of_the_search": "120 of these molecules, of up to 25 atoms, were drawn at random and calculated again from other starts, with twice the search. Of 63 main-group ones, 59 kept their ionisation energies and adiabatic affinity within 0.05 eV (about 0.5% of an ionisation energy), and in 1 a value changed by over 0.2 eV or only one search found the ion. Of 57 with a transition metal, 54 kept their ionisation energies and adiabatic affinity within 0.05 eV (about 0.5% of an ionisation energy), and in none a value changed by over 0.2 eV or only one search found the ion.", "check_in_a_second_code": "Psi4 1.11 repeated ωB97M-V's single points for 56 small molecules drawn at random, from its own first guess and with no search for the electronic state. Of 99 adiabatic ionisation energies and affinities, 88 agree within 0.02 eV (about 0.2% of an ionisation energy, or 1% of an affinity), and 9 differ by over 0.1 eV. In 8 of those Psi4's total energies are the higher, as they would be if it stopped in a higher state. The median difference is 0.3 meV. ", "doubts": ["Some of these results are doubtful; see the notes after them."], "ionisation": {"vertical_ionisation_energy": {"eV": {"ωB97M-V": 7.82, "PBE0-D3(BJ)": 7.84, "r²SCAN-D4": 7.85, "B2GP-PLYP-D3(BJ)": 8.08}, "agreement": "They agree on its sign, and span 0.26 eV (3% of ωB97M-V's).", "of_which_eV": {"spin–orbit": -0.01}}, "adiabatic_ionisation_energy": {"eV": {"ωB97M-V": 6.72, "PBE0-D3(BJ)": 6.87, "r²SCAN-D4": 6.98, "B2GP-PLYP-D3(BJ)": 7.19}, "agreement": "They agree on its sign, and span 0.47 eV (7% of ωB97M-V's).", "of_which_eV": {"zero-point": 0.0, "spin–orbit": 0.0}}, "the_ion's_relaxation_from_the_neutral's_structure_in_ωB97M-V_eV": -1.1, "the_orbital_that_is_emptied_in_ωB97M-V": {"percent_on": {"Ru 4d": 60, "C 2p": 25, "O 2p": 7, "C 2s": 4}, "rms_radius_Å": 1.7, "without_that_electron_it_is_a": "doublet"}}, "attachment": {"vertical_electron_affinity": {"eV": {"ωB97M-V": 0.85, "PBE0-D3(BJ)": 0.92, "r²SCAN-D4": 0.99, "B2GP-PLYP-D3(BJ)": 0.92}, "agreement": "They agree on its sign, and span 0.14 eV (16% of ωB97M-V's).", "of_which_eV": {"spin–orbit": 0.0}}, "adiabatic_electron_affinity": {"eV": {"ωB97M-V": 1.14, "PBE0-D3(BJ)": 1.23, "r²SCAN-D4": 1.36, "B2GP-PLYP-D3(BJ)": 1.25}, "agreement": "They agree on its sign, and span 0.22 eV (19% of ωB97M-V's).", "of_which_eV": {"zero-point": 0.07, "spin–orbit": 0.0}}, "anion's_vertical_detachment_energy": {"eV": {"ωB97M-V": 1.46, "PBE0-D3(BJ)": 1.51, "r²SCAN-D4": 1.55, "B2GP-PLYP-D3(BJ)": 1.48}, "agreement": "They agree on its sign, and span 0.09 eV (6% of ωB97M-V's).", "of_which_eV": {"spin–orbit": 0.0}}, "the_ion's_relaxation_from_the_neutral's_structure_in_ωB97M-V_eV": -0.23, "the_extra_electron's_orbital_in_the_relaxed_anion_in_ωB97M-V": {"percent_on": {"C 2p": 40, "Ru 4d": 32, "Ru 5s": 10, "O 2p": 7, "beyond the free atoms' filled and partly filled shells": 6}, "rms_radius_Å": 2.1, "without_that_electron_it_is_a": "singlet"}}, "breaking": {"a_threshold_is": "The least energy that an electron has to bring, for two parts at rest in their lowest forms. An ion can appear later than that, since no barrier or rate of breaking is calculated, and attachment happens only at the molecule's resonances, which aren't calculated either. A negative threshold means that the step gives out energy. To break a bond into neutrals or an ion pair, an electron usually has to excite the molecule first, which can take several eV more than the energy given. Only the breaks that are listed were calculated, and another, such as one within a ligand or the loss of H2 or HX, may need less.", "breaks": [{"parts": [{"species": "Ru(CO)2", "name": "dicarbonylruthenium", "spins": {"Ru(CO)2": "singlet", "Ru(CO)2⁺": "doublet", "Ru(CO)2⁻": "doublet"}, "in_ωB97M-V_eV": {"adiabatic ionisation energy": 7.21, "adiabatic electron affinity": 1.18}}, {"species": "dmbd", "name": "2,3-dimethyl-1,3-butadiene", "spins": {"dmbd": "singlet", "dmbd⁺": "doublet"}, "in_ωB97M-V_eV": {"adiabatic ionisation energy": 8.38}, "notes": ["No form of dmbd⁻ was found that holds its electron and lies less than 1 eV above dmbd, in ωB97X-D3(BJ) and without zero-point energy."]}], "thresholds": [{"bond dissociation energy at 0 K": "Ru(dmbd)(CO)2 → Ru(CO)2 + dmbd", "eV": {"ωB97M-V": 2.75, "PBE0-D3(BJ)": 2.8, "r²SCAN-D4": 2.85, "B2GP-PLYP-D3(BJ)": 2.93}, "agreement": "They agree on its sign, and span 0.18 eV (7% of ωB97M-V's).", "of_which_eV": {"zero-point": -0.07, "spin–orbit": 0.01}}, {"dissociative ionisation": "e⁻ + Ru(dmbd)(CO)2 → Ru(CO)2⁺ + dmbd + 2 e⁻", "eV": {"ωB97M-V": 9.96, "PBE0-D3(BJ)": 10.24, "r²SCAN-D4": 10.45, "B2GP-PLYP-D3(BJ)": 10.75}, "agreement": "They agree on its sign, and span 0.79 eV (8% of ωB97M-V's).", "of_which_eV": {"zero-point": -0.06, "spin–orbit": 0.0}, "dissociation_energy_of_Ru(dmbd)(CO)2⁺_into_these_in_ωB97M-V_eV": 3.25}, {"dissociative ionisation": "e⁻ + Ru(dmbd)(CO)2 → Ru(CO)2 + dmbd⁺ + 2 e⁻", "eV": {"ωB97M-V": 11.13, "PBE0-D3(BJ)": 11.05, "r²SCAN-D4": 11.01, "B2GP-PLYP-D3(BJ)": 11.37}, "agreement": "They agree on its sign, and span 0.36 eV (3% of ωB97M-V's).", "of_which_eV": {"zero-point": -0.12, "spin–orbit": 0.01}, "dissociation_energy_of_Ru(dmbd)(CO)2⁺_into_these_in_ωB97M-V_eV": 4.41}, {"dissociative attachment": "e⁻ + Ru(dmbd)(CO)2 → Ru(CO)2⁻ + dmbd", "eV": {"ωB97M-V": 1.58, "PBE0-D3(BJ)": 1.43, "r²SCAN-D4": 1.35, "B2GP-PLYP-D3(BJ)": 1.55}, "agreement": "They agree on its sign, and span 0.23 eV (15% of ωB97M-V's).", "of_which_eV": {"zero-point": -0.11, "spin–orbit": -0.01}, "dissociation_energy_of_Ru(dmbd)(CO)2⁻_into_these_in_ωB97M-V_eV": 2.72}, {"ion pair": "e⁻ + Ru(dmbd)(CO)2 → Ru(CO)2⁻ + dmbd⁺ + e⁻", "eV": {"ωB97M-V": 9.95, "PBE0-D3(BJ)": 9.68, "r²SCAN-D4": 9.51, "B2GP-PLYP-D3(BJ)": 9.99}, "agreement": "They agree on its sign, and span 0.48 eV (5% of ωB97M-V's).", "of_which_eV": {"zero-point": -0.17, "spin–orbit": -0.01}}]}, {"parts": [{"species": "Ru(dmbd)(CO)", "name": "carbonyl(2,3-dimethylbutadiene)ruthenium", "spins": {"Ru(dmbd)(CO)": "singlet", "Ru(dmbd)(CO)⁺": "doublet", "Ru(dmbd)(CO)⁻": "doublet"}, "in_ωB97M-V_eV": {"adiabatic ionisation energy": 6.62, "adiabatic electron affinity": 0.7}}, {"species": "CO", "name": "carbon monoxide", "spins": {"CO": "singlet", "CO⁺": "doublet"}, "in_ωB97M-V_eV": {"adiabatic ionisation energy": 14.21}, "notes": ["No form of CO⁻ was found that holds its electron and lies less than 1 eV above CO, in ωB97X-D3(BJ) and without zero-point energy."]}], "thresholds": [{"bond dissociation energy at 0 K": "Ru(dmbd)(CO)2 → Ru(dmbd)(CO) + CO", "eV": {"ωB97M-V": 1.76, "PBE0-D3(BJ)": 1.99, "r²SCAN-D4": 2.17, "B2GP-PLYP-D3(BJ)": 2.05}, "agreement": "They agree on its sign, and span 0.41 eV (23% of ωB97M-V's).", "of_which_eV": {"zero-point": -0.11, "spin–orbit": 0.0}}, {"dissociative ionisation": "e⁻ + Ru(dmbd)(CO)2 → Ru(dmbd)(CO)⁺ + CO + 2 e⁻", "eV": {"ωB97M-V": 8.37, "PBE0-D3(BJ)": 8.7, "r²SCAN-D4": 8.94, "B2GP-PLYP-D3(BJ)": 8.97}, "agreement": "They agree on its sign, and span 0.60 eV (7% of ωB97M-V's).", "of_which_eV": {"zero-point": -0.09, "spin–orbit": -0.01}, "dissociation_energy_of_Ru(dmbd)(CO)2⁺_into_these_in_ωB97M-V_eV": 1.66}, {"dissociative ionisation": "e⁻ + Ru(dmbd)(CO)2 → Ru(dmbd)(CO) + CO⁺ + 2 e⁻", "eV": {"ωB97M-V": 15.97, "PBE0-D3(BJ)": 15.96, "r²SCAN-D4": 16.0, "B2GP-PLYP-D3(BJ)": 16.07}, "agreement": "They agree on its sign, and span 0.11 eV (1% of ωB97M-V's).", "of_which_eV": {"zero-point": -0.1, "spin–orbit": 0.0}, "dissociation_energy_of_Ru(dmbd)(CO)2⁺_into_these_in_ωB97M-V_eV": 9.25}, {"dissociative attachment": "e⁻ + Ru(dmbd)(CO)2 → Ru(dmbd)(CO)⁻ + CO", "eV": {"ωB97M-V": 1.05, "PBE0-D3(BJ)": 1.22, "r²SCAN-D4": 1.32, "B2GP-PLYP-D3(BJ)": 1.25}, "agreement": "They agree on its sign, and span 0.27 eV (26% of ωB97M-V's).", "of_which_eV": {"zero-point": -0.2, "spin–orbit": 0.0}, "dissociation_energy_of_Ru(dmbd)(CO)2⁻_into_these_in_ωB97M-V_eV": 2.2}, {"ion pair": "e⁻ + Ru(dmbd)(CO)2 → Ru(dmbd)(CO)⁻ + CO⁺ + e⁻", "eV": {"ωB97M-V": 15.27, "PBE0-D3(BJ)": 15.2, "r²SCAN-D4": 15.16, "B2GP-PLYP-D3(BJ)": 15.28}, "agreement": "They agree on its sign, and span 0.12 eV (1% of ωB97M-V's).", "of_which_eV": {"zero-point": -0.19, "spin–orbit": 0.0}}]}], "notes": ["In ωB97M-V the lowest dissociative ionisation here is e⁻ + Ru(dmbd)(CO)2 → Ru(dmbd)(CO)⁺ + CO + 2 e⁻, at 8.37 eV. It's the lowest in the other methods too.", "In ωB97M-V the lowest dissociative attachment here is e⁻ + Ru(dmbd)(CO)2 → Ru(dmbd)(CO)⁻ + CO, at 1.05 eV. It's the lowest in the other methods too."]}, "structures": [{"species": "Ru(dmbd)(CO)2", "spin": "singlet", "in_ωB97X-D3(BJ)": {"parts": [{"part": "Ru", "count": 1, "Hirshfeld_charge_e": 0.3}, {"part": "dmbd", "count": 1, "distances_Å": {"Ru–C": [2.068, 2.161, 2.186, 2.196]}, "Hirshfeld_charge_e": -0.13}, {"part": "CO", "count": 2, "distances_Å": {"Ru–C": 1.901}, "Hirshfeld_charge_e": -0.09}], "angles_degrees": {"C–Ru–C": [97], "C–Ru–dmbd": [123, 124]}, "zero_point_energy_eV": 4.409, "atoms_Å": "Ru 0.000 0.000 0.000; C 1.055 1.555 -0.864; C 1.288 1.637 0.575; C 0.948 2.879 1.362; C 1.810 0.448 1.160; C 1.894 0.287 2.660; C 2.055 -0.679 0.304; H 1.850 1.181 -1.519; H 0.513 2.397 -1.307; H 1.837 3.525 1.454; H 0.171 3.459 0.842; H 0.588 2.659 2.376; H 1.907 -0.778 2.934; H 2.832 0.735 3.029; H 1.062 0.773 3.188; H 2.563 -0.543 -0.655; H 2.299 -1.623 0.802; C -0.362 -1.153 -1.467; O -0.469 -1.738 -2.447; C -1.618 0.983 -0.073; O -2.567 1.626 -0.121"}}, {"species": "Ru(dmbd)(CO)2⁺", "spin": "doublet", "⟨S²⟩_in_ωB97M-V": 0.75, "spins_relaxed": ["doublet", "quartet"], "starts_relaxed": {"by the learned potential": 26, "by DFT": 4}, "in_ωB97X-D3(BJ)": {"parts": [{"part": "Ru", "count": 1, "Hirshfeld_charge_e": 0.39, "Hirshfeld_spin": 0.96}, {"part": "dmbd", "count": 1, "distances_Å": {"Ru–C": [2.225, 2.226, 2.254, 2.254]}, "Hirshfeld_charge_e": 0.43, "Hirshfeld_spin": 0.02}, {"part": "CO", "count": 2, "distances_Å": {"Ru–C": 1.956}, "Hirshfeld_charge_e": 0.09, "Hirshfeld_spin": 0.01}], "angles_degrees": {"C–Ru–C": [94], "C–Ru–dmbd": [133]}, "zero_point_energy_eV": 4.405, "atoms_Å": "Ru 0.000 0.000 0.000; C 2.236 -0.278 -0.003; C 1.943 1.065 -0.208; C 2.345 1.751 -1.490; C 1.089 1.787 0.757; C 0.638 3.189 0.433; C 0.583 1.120 1.867; H 2.272 -0.740 0.989; H 2.759 -0.826 -0.791; H 3.053 2.562 -1.255; H 2.846 1.049 -2.169; H 1.492 2.204 -2.014; H -0.102 3.540 1.163; H 1.507 3.864 0.477; H 0.209 3.273 -0.575; H 1.085 0.265 2.333; H -0.149 1.631 2.496; C -0.240 -1.385 -1.360; O -0.345 -2.199 -2.137; C -1.888 0.006 0.510; O -2.969 0.021 0.840"}}, {"species": "Ru(dmbd)(CO)2⁻", "spin": "doublet", "⟨S²⟩_in_ωB97M-V": 0.76, "starts_relaxed": {"by the learned potential": 22, "by DFT": 3}, "in_ωB97X-D3(BJ)": {"parts": [{"part": "Ru", "count": 1, "Hirshfeld_charge_e": 0.18, "Hirshfeld_spin": 0.56}, {"part": "dmbd", "count": 1, "distances_Å": {"Ru–C": [2.17, 2.176, 2.185, 2.203]}, "Hirshfeld_charge_e": -0.6, "Hirshfeld_spin": 0.17}, {"part": "CO", "count": 2, "distances_Å": {"Ru–C": 1.866}, "Hirshfeld_charge_e": -0.28, "Hirshfeld_spin": 0.13}], "angles_degrees": {"C–Ru–C": [97], "C–Ru–dmbd": [124, 131]}, "zero_point_energy_eV": 4.341, "atoms_Å": "Ru 0.000 0.000 0.000; C 1.218 1.606 -0.820; C 1.305 1.617 0.627; C 0.870 2.833 1.413; C 1.741 0.410 1.256; C 1.812 0.253 2.758; C 2.053 -0.701 0.382; H 2.043 1.193 -1.412; H 0.753 2.486 -1.279; H 1.735 3.477 1.660; H 0.169 3.434 0.812; H 0.360 2.572 2.353; H 1.685 -0.806 3.029; H 2.799 0.579 3.140; H 1.038 0.829 3.285; H 2.672 -0.533 -0.508; H 2.259 -1.658 0.878; C -0.537 -1.108 -1.402; O -0.822 -1.760 -2.325; C -1.643 0.853 0.255; O -2.648 1.436 0.375"}}], "notes_on_the_results": {"doubts": ["ωB97M-V lies 0.32 eV outside the other functionals' range for e⁻ + Ru(dmbd)(CO)2 → Ru(dmbd)(CO)⁺ + CO + 2 e⁻, so the main value is unsure. In smaller compounds of transition metals where it did so, CCSD(T) usually lay towards the others."]}, "run_times": ["ωB97X-D3(BJ) relaxations of a neutral species, with its vibrations, and its single points in four functionals and with spin–orbit coupling, and its ions at that structure, its Hartree–Fock orbitals and its dipole in small fields, in PySCF (21 atoms): 1,509 s on 16 vCPUs (AMD EPYC).", "search over the ions' shapes, conformers and spins, with the learned potential OrbMol-v2, 4 runs (5 to 21 atoms): 17 to 192 s each on 4 vCPUs (AMD EPYC, Intel Xeon).", "ωB97X-D3(BJ) relaxations of a cation, with its vibrations, and its single points in four functionals and with spin–orbit coupling, in PySCF (21 atoms): 1,220 s on 16 vCPUs (Intel Xeon).", "ωB97X-D3(BJ) relaxations of an anion, with its vibrations, and its single points in four functionals and with spin–orbit coupling, in PySCF (21 atoms): 2,867 s on 16 vCPUs (AMD EPYC).", "ωB97X-D3(BJ) relaxations of a neutral species, with its vibrations, and its single points in four functionals and with spin–orbit coupling, and its ions at that structure, its Hartree–Fock orbitals and its dipole in small fields, in PySCF, 2 runs (2 to 5 atoms): 21 to 616 s each on 4 vCPUs (AMD EPYC).", "ωB97X-D3(BJ) relaxations of a cation, with its vibrations, and its single points in four functionals and with spin–orbit coupling, in PySCF, 2 runs (2 to 5 atoms): 26 to 617 s each on 4 vCPUs (AMD EPYC).", "ωB97X-D3(BJ) relaxations of an anion, with its vibrations, and its single points in four functionals and with spin–orbit coupling, in PySCF (5 atoms): 1,019 s on 4 vCPUs (AMD EPYC).", "ωB97X-D3(BJ) relaxations of a neutral species, with its vibrations, and its single points in four functionals and with spin–orbit coupling, and its ions at that structure, its Hartree–Fock orbitals and its dipole in small fields, in PySCF, 2 runs (16 to 19 atoms): 294 to 2,095 s each on 8 vCPUs (AMD EPYC).", "ωB97X-D3(BJ) relaxations of a cation, with its vibrations, and its single points in four functionals and with spin–orbit coupling, in PySCF, 2 runs (16 to 19 atoms): 214 to 1,770 s each on 8 vCPUs (AMD EPYC, Intel Xeon).", "ωB97X-D3(BJ) relaxations of an anion, in PySCF (16 atoms): 77 s on 8 vCPUs (AMD EPYC).", "search over shapes, conformers and spins, with the learned potential OrbMol-v2 (19 atoms): 65 s on 4 vCPUs (AMD EPYC).", "ωB97X-D3(BJ) relaxations of an anion, with its vibrations, and its single points in four functionals and with spin–orbit coupling, in PySCF (19 atoms): 2,834 s on 8 vCPUs (AMD EPYC).", "ωB97X-D3(BJ) relaxations of an anion, in PySCF (2 atoms): 14 s on 4 vCPUs (AMD EPYC)."]}